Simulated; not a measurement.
{"formula": "InAl3As4", "space_group": "P-43m", "property": "a calculation that gave no result", "of": {"calculation": "a search for hops in a learned potential", "settings": {"ion": "As", "by": "interstitial"}}, "method": {"name": "a search for hops in a learned potential, for the crystal as relaxed in r²SCAN", "program": "UPET 0.3.1, and the DFT code"}, "notes": ["The remaining notes are on the crystal's structure and ground state.", "The gap in r²SCAN is typically 20 to 30% too narrow, by our tests."], "structure": {"cell": {"a": 5.78}, "sites": [["In", "1a", 0, 0, 0], ["Al", "3c", 0, 0.5, 0.5], ["As", "4e", 0.2606, 0.2606, 0.2606]], "relaxed_in": "r²SCAN", "starting_structure": "an ordered model of a disordered alloy, made by putting other elements into a structure from the Materials Project or the Crystallography Open Database and relaxing it with the learned potential PET-OMat"}, "ground_state": {"method": "r²SCAN", "program": "dft", "energy_above_hull_meV_per_atom": 11, "magnetic_order": "none"}, "notes_on_the_results": {"notes": ["No barrier is given for interstitial As, since the learned potential PET-MAD lets the extra As bond to another, as a neutral atom would and an ion wouldn't, so it may have missed the ion's own hops. So DFT had no sound path to calculate. The search ran in the learned potential PET-MAD, in a supercell of 64 atoms that repeats every 11.6 Å, with the crystal's lattice held. The interstitial and its saddles were then relaxed again in a cell of 256 atoms (20.0 Å), whose energies are given. The potential has no notion of charge. The interstitial can rest in several forms. Form A is at (0.19, 0.39, 0.61), with 1 Al at 2.32 Å and 2 As at 2.43 Å (1 atom of Al has moved 1.1 Å). Form B, which is 0.18 eV higher, is a pair of As atoms 2.36 Å apart that share one As site. Form C, which is 0.55 eV higher, is a pair of As atoms 2.38 Å apart that share one As site. Form D, which is 0.59 eV higher, is at (0.06, 0.21, 0.79), with 1 As at 2.33 Å, 1 In at 2.52 Å and 1 Al at 2.56 Å. Energies are counted from the interstitial's lowest form. The interstitial's lowest hops are one from form A to form B, in which 2 atoms move together, by 1.73 and 1.26 Å, with its saddle at 0.51 eV; one from form A to form C, in which 2 atoms move together, by 1.42 and 1.37 Å, at 0.65 eV; one from form B to form B, of 1.83 Å along ⟨110⟩, at 0.66 eV; one from form A to form B, in which 2 atoms move together, by 2.17 and 1.26 Å, at 0.69 eV; one from form B to form B, in which 3 atoms move together, by 1.73, 1.26 and 1.26 Å, at 0.94 eV. Of 23 candidate hops, 7 were followed to a saddle, and 1 of those proved to be several hops in a row. As the potential relaxes them, without DFT, the hops that it followed to a saddle cross the crystal in all three directions at 0.69 eV. That figure doesn't count as a value. Every barrier, place, length and energy here, but the perfect crystal's, comes from structures that the learned potential relaxed and DFT didn't. In the supercell the potential has 0.65 eV for the saddle that limits its own easiest path, and on the same structures, with no atom moved, a second potential, PET-OMat, has 0.53 eV."]}, "run_times": {"this_calculation": ["The learned potential PET-MAD, relaxations and nudged elastic bands for an interstitial's hops (65 atoms, at least 7 paths, minima and saddles relaxed again with 257 atoms): 9.9 min on 16 vCPUs (Intel Xeon)."]}}